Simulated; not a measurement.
{"formula": "C9H12N4O4S", "space_group": "P-1", "property": "orbital make-up of the electronic states", "method": {"name": "r²SCAN+rVV10, with Löwdin's projections of the states", "program": "our DFT code", "known_error": "In our tests on 61 crystals, our DFT code and VASP agreed within 0.05 eV on a centre and 1 point on a share nine times in ten, but another choice of orbitals often changes a share by 10 to 60% of itself, and typically moves a centre by 0.1 eV, or by 0.3 for an early metal's d and 0.7 for a metal's p."}, "notes": ["Our DFT code projects the states on free atoms' orbitals, made orthogonal by Löwdin's method, and our own script averages over energy, so counts and shares are approximate.", "A shell's centre is the mean energy of the middle 80% of its filled states, over all its element's atoms, and its marks are the means around their 10% and 90% points. Its count includes its share of the bonds, so a formally empty shell has one too.", "Energies are from the valence-band top, and states are counted down to −12 eV. A shell may have gaps between its marks, so its centre is a mean and needn't be a level. Weight in a distant band can pull a mark far out, and the centre too.", "The shares of the highest filled and the lowest empty state are means over any states that are degenerate with them. Those within 0.3 eV can differ, since a flatter band nearby can outweigh that state.", "The rest of the states lies in shells that aren't named, such as most elements' outer s, or in no orbital, as between the atoms.", "The remaining notes are on the crystal's structure and ground state.", "In a crystal of molecules, the gap in r²SCAN+rVV10 was typically 35 to 45% narrower than by G₀W₀ in our tests."], "caution": "Some of these results are doubtful; see the notes after them.", "structure": {"cell": {"a": 7.773, "b": 8.744, "c": 9.43, "alpha": 65.66, "beta": 83.31, "gamma": 81.8}, "sites": [["C", "2i", 0.1363, 0.3612, 0.4248], ["C", "2i", 0.1785, 0.275, 0.9504], ["C", "2i", 0.2324, 0.8719, 0.1038], ["C", "2i", 0.2879, 0.5121, 0.7187], ["C", "2i", 0.2897, 0.9554, 0.474], ["C", "2i", 0.2891, 0.5451, 0.2047], ["C", "2i", 0.2949, 0.9926, 0.9625], ["C", "2i", 0.3052, 0.7197, 0.0984], ["C", "2i", 0.353, 0.7723, 0.5168], ["H", "2i", 0.0142, 0.3721, 0.4907], ["H", "2i", 0.1151, 0.5289, 0.8935], ["H", "2i", 0.128, 0.2853, 0.3594], ["H", "2i", 0.1464, 0.8918, 0.1937], ["H", "2i", 0.1504, 0.9786, 0.4563], ["H", "2i", 0.242, 0.3082, 0.503], ["H", "2i", 0.3136, 0.9928, 0.5665], ["H", "2i", 0.327, 0.7258, 0.4313], ["H", "2i", 0.3476, 0.2234, 0.795], ["H", "2i", 0.358, 0.0324, 0.3653], ["H", "2i", 0.4724, 0.6742, 0.9199], ["H", "2i", 0.4917, 0.745, 0.5355], ["O", "2i", 0.1649, 0.5316, 0.3181], ["O", "2i", 0.2601, 0.679, 0.6641], ["O", "2i", 0.3816, 0.4321, 0.6541], ["O", "2i", 0.3775, 0.4245, 0.1905], ["N", "2i", 0.1935, 0.4437, 0.859], ["N", "2i", 0.2745, 0.1674, 0.8971], ["N", "2i", 0.3972, 0.9211, 0.8766], ["N", "2i", 0.402, 0.7561, 0.962], ["S", "2i", 0.0461, 0.2246, 0.1119]], "relaxed_in": "r²SCAN+rVV10", "starting_structure": "a measured one from the Crystallography Open Database"}, "values": {"filled_shells": {"C 2p": {"electrons_per_atom": 2.5, "centre_eV": -5.67, "lower_mark_eV": -9.8, "upper_mark_eV": -2.0}, "H 1s": {"electrons_per_atom": 0.6, "centre_eV": -6.13, "lower_mark_eV": -10.4, "upper_mark_eV": -2.9}, "O 2p": {"electrons_per_atom": 4.4, "centre_eV": -4.49, "lower_mark_eV": -8.4, "upper_mark_eV": -1.9}, "N 2p": {"electrons_per_atom": 3.4, "centre_eV": -5.69, "lower_mark_eV": -10.4, "upper_mark_eV": -1.0}, "S 3p": {"electrons_per_atom": 4.3, "centre_eV": -1.25, "lower_mark_eV": -4.8, "upper_mark_eV": -0.1}}, "shares_within_0.3_eV_of_the_valence_band_top_percent": {"S 3p": 57, "N 2p": 25, "C 2p": 14, "O 2p": 2, "the rest": 2}, "shares_within_0.3_eV_of_the_conduction_band_bottom_percent": {"C 2p": 47, "N 2p": 25, "O 2p": 22, "S 3p": 1, "H 1s": 1, "the rest": 4}, "shares_of_the_highest_filled_state_percent": {"S 3p": 47, "N 2p": 31, "C 2p": 19, "O 2p": 2, "the rest": 2}, "shares_of_the_lowest_empty_state_percent": {"C 2p": 44, "N 2p": 29, "O 2p": 21, "H 1s": 1, "the rest": 5}}, "ground_state": {"method": "r²SCAN+rVV10", "program": "our DFT code", "energy_above_hull_meV_per_atom": 214, "magnetic_order": "none"}, "notes_on_the_results": {"notes": ["What a shell has below the lowest energy that is counted, as in the 2s bands of N, O and F, is left out, so its count can be short. That limit may run through a band here, so the marks and centres of H 1s and N 2p may depend on it.", "The remaining notes are on the crystal's structure and ground state.", "Its volume ends 7% smaller than in the measured structure from which it began. The calculation leaves out thermal and zero-point expansion."]}, "run_times": {"this_property": ["Our DFT code, r²SCAN+rVV10 single point with density of states (60 atoms, 48 k-points, 392-point k-mesh for the density of states): 2.9 min on 16 vCPUs (AMD EPYC)."]}}